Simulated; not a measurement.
{"formula": "Ag2Zn2TeO6", "space_group": "C2/m", "property": "Seebeck coefficient against doping and temperature", "of": {"carriers": "electrons"}, "method": {"name": "Boltzmann equation at a constant relaxation time, on HSE06's bands with spin–orbit coupling, as our own script fitted them to its levels and r²SCAN's", "program": "The DFT code and BoltzTraP2 26.3.1", "known_error": "In our only tests with gaps over 1 eV in r²SCAN, on three oxides and TiCoSb, whose gaps reach 2.2 eV, it fell short of all 14 measured coefficients, typically by a third."}, "notes": ["BoltzTraP2 interpolated the bands from 244 k-points that symmetry leaves distinct, and misses further points near the edges by about 1 meV.", "Each mass is that of one parabolic band with as many electrons and the same conductivity or Seebeck coefficient.", "The values without an axis are for grains of all orientations side by side. In so low a symmetry the axes are the conductivity's principal ones, which are found anew at each doping and temperature.", "While one sign of carrier conducts, the coefficient depends on how the relaxation time changes with energy, and not on its length. The second set of values has scattering in proportion to the density of states, which in doped crystals missed measurements by more, nearly always falling short, and sometimes had the wrong sign.", "The highest power factor is sought among the dopings of 10¹⁷ to 10²¹ per cm³ that give the coefficient the carriers' own sign, and leave the Fermi level within 0.5 eV of the gap.", "Doping only moves the Fermi level in the static crystal's bands, which is crude at 10²¹ per cm³. Phonon drag and polarons are left out, and whether the crystal can be so doped or so heated isn't calculated.", "The remaining notes are on the crystal's structure and ground state.", "r²SCAN puts Cu's and Ag's filled d levels too high, so such a compound's gap is typically 0.8 to 1.5 eV too narrow, and can close."], "caution": "Some of these results are doubtful; see the notes after them.", "structure": {"cell": {"a": 5.334, "b": 9.18, "c": 6.292, "beta": 96.48}, "sites": [["Ag", "4g", 0, 0.1637, 0], ["Zn", "4h", 0, 0.3376, 0.5], ["Te", "2c", 0, 0, 0.5], ["O", "4i", 0.3253, 0, 0.661], ["O", "8j", 0.1267, 0.1571, 0.3302]], "relaxed_in": "r²SCAN", "starting_structure": "a calculated one from the Alexandria database"}, "values": {"net_doping_per_cm3": [1e+18, 1e+19, 1e+20, 1e+21], "seebeck_coefficient_microvolt_per_K": {"300 K": [-384, -196, -60, null], "600 K": [-475, -280, -112, null], "900 K": [-529, -332, -152, null]}, "seebeck_coefficient_with_scattering_by_density_of_states_microvolt_per_K": {"300 K": [-335, -154, -38, null], "600 K": [-426, -233, -76, null], "900 K": [-478, -283, -110, null]}, "seebeck_coefficient_by_axis_microvolt_per_K": {"best conducting": {"300 K": [-385, -196, -61, null], "600 K": [-476, -281, -112, null], "900 K": [-530, -334, -153, null]}, "second": {"300 K": [-384, -195, -59, null], "600 K": [-474, -279, -110, null], "900 K": [-527, -331, -150, null]}, "third": {"300 K": [-385, -196, -60, null], "600 K": [-475, -280, -111, null], "900 K": [-529, -332, -151, null]}}, "conductivity_over_relaxation_time_1e18_per_ohm_m_s": {"300 K": [0.065, 0.65, 6.1, null], "600 K": [0.063, 0.63, 6.1, null], "900 K": [0.061, 0.61, 5.9, null]}, "conductivity_over_relaxation_time_by_axis_1e18_per_ohm_m_s": {"best conducting": {"300 K": [0.075, 0.74, 7.2, null], "600 K": [0.073, 0.73, 7.1, null], "900 K": [0.072, 0.71, 7.0, null]}, "second": {"300 K": [0.064, 0.63, 5.9, null], "600 K": [0.062, 0.61, 5.8, null], "900 K": [0.06, 0.59, 5.7, null]}, "third": {"300 K": [0.056, 0.56, 5.3, null], "600 K": [0.055, 0.55, 5.3, null], "900 K": [0.053, 0.53, 5.2, null]}}, "fermi_level_above_the_conduction_band_bottom_eV": {"300 K": [-0.05, 0.02, 0.17, null], "600 K": [-0.16, -0.03, 0.16, null], "900 K": [-0.28, -0.1, 0.14, null]}, "conductivity_mass_in_electron_masses": {"300 K": [0.43, 0.44, 0.46, null], "600 K": [0.45, 0.45, 0.47, null], "900 K": [0.46, 0.46, 0.47, null]}, "seebeck_mass_in_electron_masses": {"300 K": [0.43, 0.43, 0.44, null], "600 K": [0.43, 0.43, 0.44, null], "900 K": [0.44, 0.44, 0.45, null]}, "highest_power_factor_over_relaxation_time_1e10_W_per_m_K2_s": {"300 K": 2.7, "600 K": 7.6, "900 K": 14}, "doping_at_that_power_factor_per_cm3": {"300 K": 3e+19, "600 K": 7e+19, "900 K": 1e+20}, "seebeck_coefficient_at_that_power_factor_microvolt_per_K": {"300 K": -130, "600 K": -133, "900 K": -134}, "gap_of_these_bands_eV": 2.12}, "ground_state": {"method": "r²SCAN", "program": "dft", "energy_above_hull_meV_per_atom": 30, "magnetic_order": "none"}, "notes_on_the_results": {"notes": ["The bands are r²SCAN's, corrected by a fit to HSE06's own levels at 43 k-points. Near the edges the fit misses a point that is left out of it by about 2 meV, on average.", "The bands have a gap of 2.12 eV, against a gap of 1.11 eV in r²SCAN with spin–orbit coupling.", "Within 0.3 eV of their bottom, the conduction bands have minima at Γ (one valley).", "A null Seebeck coefficient at one doping is where the Fermi level would lie over 0.5 eV beyond the gap, which wasn't calculated."]}, "run_times": {"this_property": ["r²SCAN+SOC single point with band energies, 5 runs (11 atoms, 60 k-points): from 7 s (bands at 11 k-points) to 19 s (bands at 77 k-points) on 16 vCPUs (AMD EPYC), summing to 74 s.", "Gaussian-process model of a hybrid's correction to the bands, 3 runs: 1 to 2 s each on 4 vCPUs (AMD EPYC), summing to 5 s.", "HSE06+SOC single point with band energies, 2 runs (11 atoms, 24 k-points, light settings): 65 s (bands at 14 k-points) and 79 s (bands at 18 k-points) on 16 vCPUs (AMD EPYC).", "BoltzTraP2, band interpolation and Boltzmann transport (11 atoms, 4 bands, 244 irreducible k-points): 3 s on 4 vCPUs (AMD EPYC).", "BoltzTraP2, band interpolation and search for valleys (11 atoms, 4 bands, 244 irreducible k-points): 2 s on 4 vCPUs (AMD EPYC).", "Together these used 59 vCPU-minutes."]}}